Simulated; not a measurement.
{"formula": "Ca2AtCl3", "space_group": "C2/m", "property": "relaxed structure and formation energy", "method": {"name": "r²SCAN+rVV10", "program": "our DFT code", "known_error": "On layered crystals in our tests, it missed measured formation enthalpies by 0.08 eV per atom and volumes by 1.9% on average."}, "notes": ["A learned potential took the relaxation's first steps, and DFT finished it. No distortion of lower symmetry was looked for, except any that an order of spins or orbitals brings, so the crystal may be unstable against one.", "The values with spin–orbit coupling rest on a further run, with no atom moved. All the others leave it out. In our tests on six compounds, our DFT code and VASP differed by 0.01 eV per atom on average in the coupling's effect on the formation energy.", "The hull is built from a list of measured and predicted phases of these elements, in the same method. Most of those were relaxed by a learned potential and then loosely by DFT, which in a few left the potential's cell as it was.", "A label such as Ca1 counts that element's sites, in the structure's order.", "Our list of phases has no other structure of this formula, so none was compared.", "Nearly all the compounds of At from which the hull is built are copies of like elements' compounds, so a missing competing phase is likelier than usual.", "Spin–orbit coupling, left out unless a result names it, is strong in At. In our r²SCAN tests it raised four astatides' formation energies by 0.2 eV per At atom, lowered KAtF₄'s by as much, and narrowed the astatides' gaps by up to 0.9 eV.", "Astatine has no stable isotope, so this crystal is radioactive.", "The gap of a halide in r²SCAN+rVV10 is typically 25 to 35% too narrow, by our tests.", "With spin–orbit coupling a gap in r²SCAN+rVV10 is usually too narrow, so it needn't be nearer the real one than the gap without."], "structure": {"cell": {"a": 14.814, "b": 4.214, "c": 14.409, "beta": 119.91}, "sites": [["Ca", "4i", 0.255, 0, 0.1262], ["Ca", "4i", 0.2473, 0, 0.6193], ["At", "4i", 0.0935, 0, 0.2125], ["Cl", "4i", 0.1447, 0, 0.7334], ["Cl", "4i", 0.3576, 0, 0.5103], ["Cl", "4i", 0.352, 0, 0.0081]], "relaxed_in": "r²SCAN+rVV10", "before_relaxation": {"source": "a guess, made by putting other elements into another crystal's structure, with its cell estimated from like compounds, by learned potentials and a fit to DFT's volumes", "space_group": "C2/m", "cell": {"a": 15.901, "b": 4.227, "c": 14.482, "beta": 115.43}, "sites": [["Ca", "4i", 0.2437, 0, 0.1192], ["Ca", "4i", 0.2555, 0, 0.6236], ["At", "4i", 0.0942, 0, 0.2212], ["Cl", "4i", 0.1674, 0, 0.75], ["Cl", "4i", 0.3419, 0, 0.4931], ["Cl", "4i", 0.3473, 0, 0.0097]]}}, "values": {"formation_energy_eV_per_atom": -2.457, "energy_above_hull_meV_per_atom": 45, "band_gap_eV": 3.98, "gap_is_direct": false, "least_direct_gap_eV": 3.99, "density_g_per_cm3": 3.38, "volume_Å3_per_atom": 32.49, "magnetic_order": "none", "formation_energy_with_spin_orbit_eV_per_atom": -2.418, "band_gap_with_spin_orbit_eV": 3.47, "least_direct_gap_with_spin_orbit_eV": 3.53, "dimensions_of_bonding": 2, "is_polar": false, "nearest_neighbours_Å": {"Ca–Cl": 2.72, "Ca–At": 3.19}, "neighbours": {"Ca1": "5 Cl (1 at 2.72, 2 at 2.76 and 2 at 2.78 Å) and 1 At at 3.20 Å [CaCl₅At octahedron, angles 81 to 101°]", "Ca2": "4 Cl (2 at 2.73, 1 at 2.74 and 1 at 2.77 Å) and 2 At at 3.19 Å [CaCl₄At₂ octahedron, angles 83 to 101°]", "At": "3 Ca (2 at 3.19 and 1 at 3.20 Å)", "Cl1": "3 Ca (1 at 2.74 and 2 at 2.78 Å)", "Cl2": "3 Ca (2 at 2.73 and 1 at 2.77 Å)", "Cl3": "3 Ca (1 at 2.72 and 2 at 2.76 Å)"}, "lowest_mixture_of_other_formulas": [{"formula": "CaCl2", "space_group": "Pbca", "share_of_atoms": 0.75, "formation_energy_eV_per_atom": -2.808, "structure_is_by_analogy": true}, {"formula": "CaAt2", "space_group": "P-3m1", "share_of_atoms": 0.25, "formation_energy_eV_per_atom": -1.583, "structure_is_by_analogy": true}], "energy_above_that_mixture_meV_per_atom": 45}, "notes_on_the_results": {"notes": ["Through its 5 Cl, Ca1 shares edges with 4 Ca, and corners with 2 Ca (Ca–Cl–Ca 100°). Through its 4 Cl, Ca2 shares edges with 2 Ca, and corners with 4 Ca (Ca–Cl–Ca 100 to 101°). That count leaves out At.", "The strongest bonds, judged by their lengths, form layers, and the shortest contact between those is At–Cl at 3.92 Å.", "The formation energy is relative to fcc Ca, solid At₂ (a calculated form, as the solid has never been made) and Cl₂ molecules.", "The CaCl₂ in the mixture lies 10 meV per atom below a measured form, which is in space group Pnnm (COD 1011280).", "No moments survive from a start with parallel spins.", "The band gap is indirect, from the zone-boundary point k = (1, 0, −0.5) to the zone-boundary point k = (0.5, 0.5, 0). The least direct gap lies at the zone-boundary point k = (1, 0, 0). Here k is in the reciprocal axes of the conventional cell."]}, "run_times": {"relaxation_and_ground_state": ["The learned potential PET-MAD, first guess at the structure, which DFT may not use (12 atoms): 16 s on 4 vCPUs (AMD EPYC).", "Our DFT code, r²SCAN+rVV10 single point (12 atoms, 36 k-points, spin-polarised): 39 s on 16 vCPUs (Intel Xeon).", "Our DFT code, r²SCAN+rVV10 single point (12 atoms, 24 k-points): 35 s on 4 vCPUs (Intel Xeon).", "Our DFT code, r²SCAN+rVV10 relaxation, unconverged (12 atoms, 36 k-points, 30 steps): 6.5 min on 16 vCPUs (Intel Xeon).", "Our DFT code, r²SCAN+rVV10 relaxation, 2 runs (12 atoms, 2 steps): 21 s (36 k-points) and 31 s (108 k-points) on 16 vCPUs (Intel Xeon).", "Our DFT code, r²SCAN+rVV10 single point with band energies, 2 runs (12 atoms, 36 k-points): 15 s (bands at 24 k-points) and 21 s (bands at 52 k-points) on 16 vCPUs (Intel Xeon).", "Our DFT code, r²SCAN+rVV10+SOC single point with band energies, 2 runs (12 atoms, 24 k-points): 66 s (bands at 10 k-points) and 11 min (with a search for the band edges over many further k-points) on 16 vCPUs (Intel Xeon).", "Together these used 5.6 vCPU-hours."]}}